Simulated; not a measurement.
{"formula": "CuAlBr3Cl", "space_group": "P1", "property": "spin–orbit splittings at the band edges", "method": {"name": "r²SCAN with spin–orbit coupling", "program": "dft", "known_error": "In our tests on 11 semiconductors with no atom heavier than tellurium, r²SCAN's split-off energies were typically 5% under the measured ones (in Carrier and Wei, arXiv:cond-mat/0403409), while its gaps are usually too narrow, and its spin splittings have had only one test against measurement (Sakano et al., arXiv:1205.3005)."}, "notes": ["The bands, and so the gap, were made self-consistent with spin–orbit coupling, with no atom moved.", "Coordinates of k are in the reciprocal axes of the conventional cell.", "The remaining notes are on the crystal's structure and ground state.", "r²SCAN binds monovalent Cu in halides too weakly against divalent Cu and the metal, by 0.3 to 0.5 eV for each Cu atom in our tests against measurement. So it makes the real CuCl, CuBr and CuI unstable, and halides with less Cu too stable.", "r²SCAN+rVV10 puts Cu's and Ag's filled d levels too high, so such a compound's gap is typically 1 to 2 eV too narrow, and can close."], "values": {"r²SCAN_gap_without_the_coupling_eV": 3.0, "r²SCAN_gap_with_the_coupling_eV": 2.97, "valence_top_at": "zone-boundary point k = (0.5, −0.5, 0)", "conduction_bottom_at": "Γ", "valence_spin_splitting_meV": 0, "valence_spin_splitting_coefficient_α_eV_Å": 0.06, "conduction_spin_splitting_meV": 0, "conduction_spin_splitting_coefficient_α_eV_Å": 0.06}, "measured": ["Measured on CuAlBr3Cl (alloy, P-42c): optical gap 4.39 eV (diffuse reflectance onset)."], "structure": {"cell": {"a": 5.53, "b": 5.552, "c": 6.504, "alpha": 115.27, "beta": 114.69, "gamma": 89.6}, "sites": [["Cu", "1a", 0, 0, 0], ["Al", "1a", 0.2425, 0.7565, 0.5098], ["Br", "1a", 0.3744, 0.3961, 0.2604], ["Br", "1a", 0.6011, 0.1299, 0.7543], ["Br", "1a", 0.8692, 0.8694, 0.2582], ["Cl", "1a", 0.1369, 0.647, 0.748]], "relaxed_in": "r²SCAN+rVV10", "starting_structure": "a calculated one from the Open Quantum Materials Database"}, "ground_state": {"method": "r²SCAN+rVV10", "program": "dft", "energy_above_hull_meV_per_atom": 14, "magnetic_order": "none"}, "notes_on_the_results": {"notes": ["Without the coupling, neither edge is a threefold level that lies clear of the other bands, so no split-off energy is given.", "Spins at the valence edge: the band's two branches lie within 1 meV of each other. Near the zone-boundary point k = (0.5, −0.5, 0) they part by 2αk, with a linear coefficient α of 0.06 eV Å roughly along [1 2 1], under 0.05 roughly along [1 0 3], and next to nothing at right angles to both. The spins turn the opposite way to k as k goes round the point, in Dresselhaus's pattern. Their component along any one axis makes up at most 85% of their squared length, with each direction of k weighted by its splitting squared. Rashba's pattern makes up 12% of the spins' squared length, with the same weights.", "Spins at the conduction edge: the band's two branches lie within 1 meV of each other. Near Γ they part by 2αk, with a linear coefficient α of 0.06 eV Å roughly along [0 1 1], under 0.05 roughly along [3 0 1], and next to nothing at right angles to both. The spins circle round the point at right angles to k, in Rashba's pattern. Their component along any one axis makes up at most 61% of their squared length, with each direction of k weighted by its splitting squared. Rashba's pattern makes up 98% of the spins' squared length, with the same weights."]}, "run_times": {"this_property": ["r²SCAN single point, 2 runs (6 atoms): 9 s (4×4×4 k-mesh) and 21 s (294 k-points) on 4 vCPUs (AMD EPYC).", "r²SCAN single point with band energies (6 atoms, 4×4×4 k-mesh, bands at 246 k-points): 9 s on 16 vCPUs (AMD EPYC).", "r²SCAN single point with band energies (6 atoms, 4×4×4 k-mesh, bands at 51 k-points): 11 s on 4 vCPUs (AMD EPYC).", "r²SCAN+SOC single point with band energies (6 atoms, 4×4×4 k-mesh, with a search for the band edges over many further k-points): 19 s on 16 vCPUs (AMD EPYC).", "Together these used 10 vCPU-minutes."]}}